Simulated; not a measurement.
{"formula": "FrCmSe4", "space_group": "P4/nbm", "property": "band gap", "method": {"name": "HSE06, without phonons or spin–orbit coupling, but for the values that name the coupling", "program": "dft", "known_error": "We have no test on such magnets, and in our tests on four magnetic dioxides of actinides HSE06 missed the measured gap by 0.3 eV on average."}, "notes": ["HSE06's band edges were sought on its k-mesh, at points where the ground state's bands lie at or near their edges, and where its own levels pointed to a narrower gap. So a place that symmetry doesn't fix is usually taken from those bands, and is only rough.", "That is with the moments along c, and is only an estimate, since a magnet's band edges may be other states in the two methods.", "Coordinates of k are in the reciprocal axes of the conventional cell.", "The remaining notes are on the crystal's structure and ground state.", "Nearly all the compounds of Cm and Fr from which the hull is built are copies of like elements' compounds, so a missing competing phase is likelier than usual.", "r²SCAN+rVV10 can choose the wrong magnetic order, or give one to a crystal that really has none."], "structure": {"origin_choice": 2, "cell": {"a": 6.342, "c": 9.122}, "sites": [["Fr", "2a", 0.25, 0.25, 0], ["Cm", "2b", 0.25, 0.25, 0.5], ["Se", "8m", 0.1162, 0.8838, 0.3098]], "relaxed_in": "r²SCAN+rVV10", "starting_structure": "a guess, made by putting other elements into another crystal's structure, with its cell estimated from like compounds, by learned potentials and a fit to DFT's volumes"}, "values": {"band_gap_eV": 1.38, "gap_type": "indirect", "valence_top_at": "Γ", "conduction_bottom_at": "near k = (0.27, 0.27, 0.03)", "least_direct_gap_eV": 1.93, "least_direct_gap_at": "Γ", "band_gap_with_spin_orbit_eV": 1.33}, "ground_state": {"method": "r²SCAN+rVV10", "program": "dft", "energy_above_hull_meV_per_atom": 0, "band_gap_eV": 0.92, "band_gap_with_spin_orbit_eV": 0.87, "magnetic_order": "antiferromagnetic"}, "notes_on_the_results": {"notes": ["The gap with spin–orbit coupling is HSE06's, less the 0.05 eV that the coupling takes from the gap in r²SCAN+rVV10 on this structure."]}, "run_times": {"this_property": ["HSE06 single point with band energies (12 atoms, 18 k-points, bands at 5 k-points, spin-polarised): 6.6 min on 32 vCPUs (Intel Xeon).", "PBEsol+U single point (12 atoms, 8 k-points, spin-polarised): 48 s on 4 vCPUs (Intel Xeon).", "HSE06 single point (12 atoms, 18 k-points, spin-polarised): 3.5 min on 16 vCPUs (Intel Xeon).", "Together these used 4.5 vCPU-hours."]}}